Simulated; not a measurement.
{"formula": "Sr2Pd4PtSn3", "space_group": "P-4m2", "property": "band gap", "method": {"name": "HSE06, without phonons or spin–orbit coupling", "program": "dft", "known_error": "In our tests HSE06 closed several narrow gaps, of up to 0.3 eV, and an optical one of 0.75 eV. A zero can also be false where the real crystal has a lower symmetry."}, "values": {"band_gap_eV": 0.0, "band_gap_with_spin_orbit_eV": null}, "structure": {"cell": {"a": 4.441, "c": 11.284}, "sites": [["Sr", "2g", 0, 0.5, 0.2632], ["Pd", "1a", 0, 0, 0], ["Pd", "1b", 0.5, 0.5, 0], ["Pd", "2g", 0, 0.5, 0.6399], ["Pt", "1c", 0.5, 0.5, 0.5], ["Sn", "1d", 0, 0, 0.5], ["Sn", "2g", 0, 0.5, 0.8723]], "relaxed_in": "r²SCAN", "starting_structure": "a calculated one from the Alexandria database"}, "ground_state": {"method": "r²SCAN", "program": "dft", "energy_above_hull_meV_per_atom": 80, "band_gap_eV": 0.0, "band_gap_with_spin_orbit_eV": 0.0, "magnetic_order": "none"}, "notes_on_the_results": {"notes": ["HSE06 with spin–orbit coupling wasn't run, since so plain a metal would have no gap with it either."]}, "run_times": {"this_property": ["HSE06 single point with band energies (10 atoms, 72 k-points, bands at 3 k-points): 47 s on 16 vCPUs (AMD EPYC)."]}}